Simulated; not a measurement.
{"molecule": "Co(MeCp)(CO)", "what": "How carbonyl(methylcyclopentadienyl)cobalt ionises, takes up an electron and breaks into ions, in the gas", "formula": "C7H7CoO", "ligands": {"MeCp": "methylcyclopentadienyl", "CO": "carbonyl"}, "about": "Each species is calculated as one molecule in vacuum, in its lowest form found. Molecules are chosen to fill series, and some have never been made.", "series": ["The ions of M(MeCp)(CO), in the gas", "The ions of Co(CO)X, in the gas", "The ions of Co(MeCp)L (L neutral), in the gas", "The ions of Co(MeCp)(CO)ₙ, in the gas", "Ions by the loss of MeCp from M(MeCp)(CO), in the gas", "Ions by the loss of X from Co(CO)X, in the gas", "Ions by the loss of MeCp from Co(MeCp)L (L neutral), in the gas", "Ions by the loss of MeCp from Co(MeCp)(CO)ₙ, in the gas", "Ions by the loss of CO from M(MeCp)(CO), in the gas", "Ions by the loss of CO from Co(CO)X, in the gas", "Ions by the loss of L from Co(MeCp)L (L neutral), in the gas"], "method": {"program": "PySCF 2.15.1, with density fitting. Our own code converges most of its orbitals, by direct minimisation, moves the atoms, and does some of its sums in a faster order.", "structures": "Relaxed in ωB97X-D3(BJ) and def2-TZVP (def2-SVP on C and H past 12 atoms), with core potentials beyond Kr, and with diffuse s and p functions for an anion. Differences of its forces gave the harmonic vibrations. Hirshfeld's charges and spins rest on spherical, spin-restricted Hartree–Fock atoms in their ground configurations, with fractional fillings.", "search": "A neutral's shapes, conformers and spins were searched with the learned potential OrbMol-v2, and then with DFT. Each ion was relaxed in its likely spins, first in def2-SVP, from the neutral's structure, from forms that the potential proposed and, with up to 8 atoms, from stretched and bent ones. It's the lowest form that any start reached, even if its bonds changed. Other isomers weren't searched for, and may lie lower.", "energies": "Differences of single points on those structures, with all electrons and scalar relativity (X2C), in x2c-TZVPPall with diffuse s, p and d functions (on H, x2c-TZVPall with a diffuse s). Each electronic state is the lowest found in ωB97X-D3(BJ), and the other methods start from it. Open shells are unrestricted, and so is a singlet where that was found to lower it. The main method is ωB97M-V, whose VV10 term is added after convergence, and B2GP-PLYP is a double hybrid. Each species has the spin that is lowest in ωB97M-V, unless all three other functionals put another lower. PBE0, and r²SCAN more so, tend to spread a hole or an extra electron too widely, which makes such ions too stable. An anion counts only if it holds its electron, in ωB97M-V and at its own structure, since the energy of one that doesn't depends on the basis.", "shared_terms": "Every method's value includes the same spin–orbit shift, from two-component X2C with Boettger's screening, in a split-valence basis, with 30% exact and 70% non-collinear Slater exchange, whose spin part is scaled where a transition metal's spin would otherwise change. In tests that scaling itself lowered a state by up to 0.14 eV (2% of an ionisation energy), and which states had it isn't recorded. The shift can also miss much of a degenerate level's lowering, which matters most in small radicals of heavy metals. Adiabatic values and thresholds are for 0 K, with the same unscaled zero-point energies. Vertical ones have none. An affinity is positive where the anion lies below the neutral.", "neutrals_whose_search_was_refined_in_PBE0-D3(BJ)_in_dft": ["Co(MeCp)(CO)", "MeCp", "Co(MeCp)", "CO"]}, "checks_against_measurements": ["On 24 measured vertical ionisation energies of transition metals' compounds (d⁰ and d¹⁰ halides and oxides, metallocenes and two carbonyls), ωB97M-V is off by a mean of 0.22 eV (2.3%), which passes the limit of 5% that was set beforehand, as do its trends. Its mean signed error is -0.7%, and its largest is 0.64 eV. Its differences between related molecules are 32% off, and 27 of the 30 that are clearly not zero have the right sign. The other methods' mean errors are PBE0-D3(BJ) 3.5% on 24, r²SCAN-D4 4.2% on 24, B2GP-PLYP-D3(BJ) 4.2% on 24, CCSD(T) 1.6% on 16.", "On 23 measured adiabatic ionisation energies of transition metals' compounds (small oxides, carbonyls, Cp compounds and three monofluorides), ωB97M-V is off by a mean of 0.22 eV (2.9%), which passes the limit of 5% that was set beforehand, as do its trends. Its mean signed error is -1.8%, and its largest is 0.68 eV. Its differences between related molecules are 16% off, and 37 of the 38 that are clearly not zero have the right sign. The other methods' mean errors are PBE0-D3(BJ) 2.4% on 23, r²SCAN-D4 2.7% on 23, B2GP-PLYP-D3(BJ) 7.1% on 23, CCSD(T) 1.7% on 14.", "On 36 measured adiabatic electron affinities of transition metals' compounds (mostly oxides and carbonyls, with only two halides), ωB97M-V is off by a mean of 0.20 eV (9.8%), which passes the limit of 12% that was set beforehand, as do its trends. It had no case like this one, so this counts as unchecked.", "On 14 measured vertical detachment energies (two thirds of them of metal halides' closed-shell anions), ωB97M-V is off by a mean of 0.13 eV (2.7%), but that is too few to judge. It gave no value for 1 more. Its mean signed error is -2.0%, and its largest is 0.22 eV. Its differences between related molecules are 17% off, and 5 of the 5 that are clearly not zero have the right sign. The other methods' mean errors are PBE0-D3(BJ) 11.1% on 14, r²SCAN-D4 15.0% on 14, B2GP-PLYP-D3(BJ) 5.4% on 14, CCSD(T) 1.2% on 14.", "On 16 measured thresholds of dissociative ionisation (of halomethanes, three hydrides and three carbonyls), ωB97M-V is off by a mean of 0.25 eV (2.1%), which passes the limit of 3% that was set beforehand, as do its trends. It had no case like this one, so this counts as unchecked.", "Vertical affinities and the other thresholds have no check of their own."], "check_of_the_search": "120 of these molecules, of up to 25 atoms, were drawn at random and calculated again from other starts, with twice the search. Of 63 main-group ones, 59 kept their ionisation energies and adiabatic affinity within 0.05 eV (about 0.5% of an ionisation energy), and in 1 a value changed by over 0.2 eV or only one search found the ion. Of 57 with a transition metal, 54 kept their ionisation energies and adiabatic affinity within 0.05 eV (about 0.5% of an ionisation energy), and in none a value changed by over 0.2 eV or only one search found the ion.", "check_in_a_second_code": "Psi4 1.11 repeated ωB97M-V's single points for 56 small molecules drawn at random, from its own first guess and with no search for the electronic state. Of 99 adiabatic ionisation energies and affinities, 88 agree within 0.02 eV (about 0.2% of an ionisation energy, or 1% of an affinity), and 9 differ by over 0.1 eV. In 8 of those Psi4's total energies are the higher, as they would be if it stopped in a higher state. The median difference is 0.3 meV. ", "doubts": ["Some of these results are doubtful; see the notes after them."], "ionisation": {"vertical_ionisation_energy": {"eV": {"ωB97M-V": 7.34, "PBE0-D3(BJ)": 7.3, "r²SCAN-D4": 7.42, "B2GP-PLYP-D3(BJ)": 7.81}, "agreement": "They agree on its sign, and span 0.51 eV (7% of ωB97M-V's).", "of_which_eV": {"spin–orbit": 0.0}}, "adiabatic_ionisation_energy": {"eV": {"ωB97M-V": 7.06, "PBE0-D3(BJ)": 7.11, "r²SCAN-D4": 7.37, "B2GP-PLYP-D3(BJ)": 7.6}, "agreement": "They agree on its sign, and span 0.54 eV (8% of ωB97M-V's).", "of_which_eV": {"zero-point": 0.0, "spin–orbit": 0.0}}, "the_ion's_relaxation_from_the_neutral's_structure_in_ωB97M-V_eV": -0.28, "the_orbital_that_is_emptied_in_ωB97M-V": {"percent_on": {"Co 3d": 93, "C 2p": 5}, "rms_radius_Å": 0.9, "without_that_electron_it_is_a": "quartet"}}, "attachment": {"vertical_electron_affinity": {"eV": {"ωB97M-V": 0.34, "PBE0-D3(BJ)": 0.33, "r²SCAN-D4": 0.6, "B2GP-PLYP-D3(BJ)": -0.47}, "agreement": "They disagree on its sign, and span 1.07 eV (315% of ωB97M-V's).", "of_which_eV": {"spin–orbit": 0.0}}, "adiabatic_electron_affinity": {"eV": {"ωB97M-V": 0.8, "PBE0-D3(BJ)": 0.77, "r²SCAN-D4": 1.02, "B2GP-PLYP-D3(BJ)": 0.36}, "agreement": "They agree on its sign, and span 0.66 eV (82% of ωB97M-V's).", "of_which_eV": {"zero-point": 0.06, "spin–orbit": 0.0}}, "anion's_vertical_detachment_energy": {"eV": {"ωB97M-V": 1.32, "PBE0-D3(BJ)": 1.26, "r²SCAN-D4": 1.51, "B2GP-PLYP-D3(BJ)": 0.71}, "agreement": "They agree on its sign, and span 0.80 eV (61% of ωB97M-V's).", "of_which_eV": {"spin–orbit": 0.0}}, "the_ion's_relaxation_from_the_neutral's_structure_in_ωB97M-V_eV": -0.39, "the_extra_electron's_orbital_in_the_relaxed_anion_in_ωB97M-V": {"percent_on": {"Co 3d": 67, "Co 4s": 22, "C 2p": 5}, "rms_radius_Å": 1.4, "without_that_electron_it_is_a": "triplet"}}, "breaking": {"a_threshold_is": "The least energy that an electron has to bring, for two parts at rest in their lowest forms. An ion can appear later than that, since no barrier or rate of breaking is calculated, and attachment happens only at the molecule's resonances, which aren't calculated either. A negative threshold means that the step gives out energy. To break a bond into neutrals or an ion pair, an electron usually has to excite the molecule first, which can take several eV more than the energy given. Only the breaks that are listed were calculated, and another, such as one within a ligand or the loss of H2 or HX, may need less.", "breaks": [{"parts": [{"species": "Co(CO)", "name": "carbonylcobalt", "spins": {"Co(CO)": "doublet", "Co(CO)⁺": "triplet", "Co(CO)⁻": "triplet"}, "in_ωB97M-V_eV": {"adiabatic ionisation energy": 6.61, "adiabatic electron affinity": 0.61}}, {"species": "MeCp", "name": "methylcyclopentadienyl radical", "spins": {"MeCp": "doublet", "MeCp⁺": "triplet", "MeCp⁻": "singlet"}, "in_ωB97M-V_eV": {"adiabatic ionisation energy": 8.0, "adiabatic electron affinity": 1.6}}], "thresholds": [{"bond dissociation energy at 0 K": "Co(MeCp)(CO) → Co(CO) + MeCp", "eV": {"ωB97M-V": 3.74, "PBE0-D3(BJ)": 3.76, "r²SCAN-D4": 3.79, "B2GP-PLYP-D3(BJ)": 3.99}, "agreement": "They agree on its sign, and span 0.25 eV (7% of ωB97M-V's).", "of_which_eV": {"zero-point": -0.13, "spin–orbit": -0.01}}, {"dissociative ionisation": "e⁻ + Co(MeCp)(CO) → Co(CO)⁺ + MeCp + 2 e⁻", "eV": {"ωB97M-V": 10.35, "PBE0-D3(BJ)": 10.55, "r²SCAN-D4": 11.07, "B2GP-PLYP-D3(BJ)": 10.64}, "agreement": "They agree on its sign, and span 0.72 eV (7% of ωB97M-V's).", "of_which_eV": {"zero-point": -0.13, "spin–orbit": 0.0}, "dissociation_energy_of_Co(MeCp)(CO)⁺_into_these_in_ωB97M-V_eV": 3.3}, {"dissociative ionisation": "e⁻ + Co(MeCp)(CO) → Co(CO) + MeCp⁺ + 2 e⁻", "eV": {"ωB97M-V": 11.74, "PBE0-D3(BJ)": 11.67, "r²SCAN-D4": 11.63, "B2GP-PLYP-D3(BJ)": 11.87}, "agreement": "They agree on its sign, and span 0.24 eV (2% of ωB97M-V's).", "of_which_eV": {"zero-point": -0.1, "spin–orbit": -0.01}, "dissociation_energy_of_Co(MeCp)(CO)⁺_into_these_in_ωB97M-V_eV": 4.68}, {"dissociative attachment": "e⁻ + Co(MeCp)(CO) → Co(CO)⁻ + MeCp", "eV": {"ωB97M-V": 3.13, "PBE0-D3(BJ)": 2.96, "r²SCAN-D4": 2.79, "B2GP-PLYP-D3(BJ)": 3.18}, "agreement": "They agree on its sign, and span 0.39 eV (12% of ωB97M-V's).", "of_which_eV": {"zero-point": -0.15, "spin–orbit": -0.01}, "dissociation_energy_of_Co(MeCp)(CO)⁻_into_these_in_ωB97M-V_eV": 3.92}, {"dissociative attachment": "e⁻ + Co(MeCp)(CO) → Co(CO) + MeCp⁻", "eV": {"ωB97M-V": 2.14, "PBE0-D3(BJ)": 2.22, "r²SCAN-D4": 2.29, "B2GP-PLYP-D3(BJ)": 2.34}, "agreement": "They agree on its sign, and span 0.20 eV (9% of ωB97M-V's).", "of_which_eV": {"zero-point": -0.15, "spin–orbit": -0.01}, "dissociation_energy_of_Co(MeCp)(CO)⁻_into_these_in_ωB97M-V_eV": 2.94}, {"ion pair": "e⁻ + Co(MeCp)(CO) → Co(CO)⁺ + MeCp⁻ + e⁻", "eV": {"ωB97M-V": 8.75, "PBE0-D3(BJ)": 9.01, "r²SCAN-D4": 9.56, "B2GP-PLYP-D3(BJ)": 8.99}, "agreement": "They agree on its sign, and span 0.81 eV (9% of ωB97M-V's).", "of_which_eV": {"zero-point": -0.15, "spin–orbit": 0.0}}]}, {"parts": [{"species": "Co(MeCp)", "name": "(methylcyclopentadienyl)cobalt", "spins": {"Co(MeCp)": "triplet", "Co(MeCp)⁺": "quartet", "Co(MeCp)⁻": "quartet"}, "in_ωB97M-V_eV": {"adiabatic ionisation energy": 6.55, "adiabatic electron affinity": 0.64}}, {"species": "CO", "name": "carbon monoxide", "spins": {"CO": "singlet", "CO⁺": "doublet"}, "in_ωB97M-V_eV": {"adiabatic ionisation energy": 14.21}, "notes": ["No form of CO⁻ was found that holds its electron and lies less than 1 eV above CO, in ωB97X-D3(BJ) and without zero-point energy."]}], "thresholds": [{"bond dissociation energy at 0 K": "Co(MeCp)(CO) → Co(MeCp) + CO", "eV": {"ωB97M-V": 1.82, "PBE0-D3(BJ)": 2.18, "r²SCAN-D4": 2.67, "B2GP-PLYP-D3(BJ)": 2.15}, "agreement": "They agree on its sign, and span 0.85 eV (47% of ωB97M-V's).", "of_which_eV": {"zero-point": -0.11, "spin–orbit": 0.0}}, {"dissociative ionisation": "e⁻ + Co(MeCp)(CO) → Co(MeCp)⁺ + CO + 2 e⁻", "eV": {"ωB97M-V": 8.37, "PBE0-D3(BJ)": 8.61, "r²SCAN-D4": 9.17, "B2GP-PLYP-D3(BJ)": 9.02}, "agreement": "They agree on its sign, and span 0.80 eV (10% of ωB97M-V's).", "of_which_eV": {"zero-point": -0.08, "spin–orbit": 0.0}, "dissociation_energy_of_Co(MeCp)(CO)⁺_into_these_in_ωB97M-V_eV": 1.31}, {"dissociative ionisation": "e⁻ + Co(MeCp)(CO) → Co(MeCp) + CO⁺ + 2 e⁻", "eV": {"ωB97M-V": 16.03, "PBE0-D3(BJ)": 16.16, "r²SCAN-D4": 16.5, "B2GP-PLYP-D3(BJ)": 16.17}, "agreement": "They agree on its sign, and span 0.47 eV (3% of ωB97M-V's).", "of_which_eV": {"zero-point": -0.1, "spin–orbit": 0.0}, "dissociation_energy_of_Co(MeCp)(CO)⁺_into_these_in_ωB97M-V_eV": 8.98}, {"dissociative attachment": "e⁻ + Co(MeCp)(CO) → Co(MeCp)⁻ + CO", "eV": {"ωB97M-V": 1.18, "PBE0-D3(BJ)": 1.39, "r²SCAN-D4": 1.69, "B2GP-PLYP-D3(BJ)": 1.38}, "agreement": "They agree on its sign, and span 0.51 eV (43% of ωB97M-V's).", "of_which_eV": {"zero-point": -0.15, "spin–orbit": 0.0}, "dissociation_energy_of_Co(MeCp)(CO)⁻_into_these_in_ωB97M-V_eV": 1.97}, {"ion pair": "e⁻ + Co(MeCp)(CO) → Co(MeCp)⁻ + CO⁺ + e⁻", "eV": {"ωB97M-V": 15.39, "PBE0-D3(BJ)": 15.37, "r²SCAN-D4": 15.52, "B2GP-PLYP-D3(BJ)": 15.41}, "agreement": "They agree on its sign, and span 0.15 eV (1% of ωB97M-V's).", "of_which_eV": {"zero-point": -0.14, "spin–orbit": 0.0}}]}], "notes": ["In ωB97M-V the lowest dissociative ionisation here is e⁻ + Co(MeCp)(CO) → Co(MeCp)⁺ + CO + 2 e⁻, at 8.37 eV. It's the lowest in the other methods too.", "In ωB97M-V the lowest dissociative attachment here is e⁻ + Co(MeCp)(CO) → Co(MeCp)⁻ + CO, at 1.18 eV. It's the lowest in the other methods too."]}, "structures": [{"species": "Co(MeCp)(CO)", "spin": "triplet", "⟨S²⟩_in_ωB97M-V": 2.03, "spins_relaxed": ["singlet", "triplet"], "electronic_energies_of_other_low_spins_over_this_one_eV": {"singlet": {"ωB97M-V": 0.55, "PBE0-D3(BJ)": 0.52, "r²SCAN-D4": 0.45, "B2GP-PLYP-D3(BJ)": 0.39, "note": "This is a mixture of spins (⟨S²⟩ is 0.98 in ωB97M-V), so the pure singlet's gap may differ much. It's probably about twice as large."}}, "in_ωB97X-D3(BJ)": {"parts": [{"part": "Co", "count": 1, "Hirshfeld_charge_e": 0.14, "Hirshfeld_spin": 1.88}, {"part": "MeCp", "count": 1, "distances_Å": {"Co–C": [2.117, 2.155, 2.155, 2.207, 2.217]}, "Hirshfeld_charge_e": -0.12, "Hirshfeld_spin": 0.14}, {"part": "CO", "count": 1, "distances_Å": {"Co–C": 1.8}, "Hirshfeld_charge_e": -0.03, "Hirshfeld_spin": -0.02}], "angles_degrees": {"C–Co–MeCp": [135]}, "zero_point_energy_eV": 3.272, "atoms_Å": "Co 0.000 0.000 0.000; C -2.163 -0.294 -0.330; C -1.479 -0.520 -1.567; C -1.724 0.207 -2.860; C -0.554 -1.580 -1.357; C -0.659 -2.012 0.006; C -1.665 -1.214 0.632; H -2.936 0.456 -0.161; H -0.840 0.162 -3.514; H -1.964 1.267 -2.684; H -2.570 -0.239 -3.408; H 0.111 -1.997 -2.115; H -0.115 -2.838 0.465; H -1.992 -1.294 1.670; C 0.415 1.720 -0.327; O 0.549 2.813 -0.634"}}, {"species": "Co(MeCp)(CO)⁺", "spin": "quartet", "⟨S²⟩_in_ωB97M-V": 3.77, "spins_relaxed": ["doublet", "quartet"], "electronic_energies_of_other_low_spins_over_this_one_eV": {"doublet": {"ωB97M-V": 0.09, "PBE0-D3(BJ)": 0.13, "r²SCAN-D4": -0.16, "B2GP-PLYP-D3(BJ)": -0.31, "note": "This is a mixture of spins (⟨S²⟩ is 0.97 in ωB97M-V), so the pure doublet's gap may differ much."}}, "starts_relaxed": {"by the learned potential": 44, "by DFT": 6}, "in_ωB97X-D3(BJ)": {"parts": [{"part": "Co", "count": 1, "Hirshfeld_charge_e": 0.42, "Hirshfeld_spin": 2.46}, {"part": "MeCp", "count": 1, "distances_Å": {"Co–C": [2.107, 2.117, 2.171, 2.211, 2.232]}, "Hirshfeld_charge_e": 0.33, "Hirshfeld_spin": 0.48}, {"part": "CO", "count": 1, "distances_Å": {"Co–C": 1.993}, "Hirshfeld_charge_e": 0.25, "Hirshfeld_spin": 0.06}], "angles_degrees": {"C–Co–MeCp": [140]}, "zero_point_energy_eV": 3.268, "atoms_Å": "Co 0.000 0.000 0.000; C -1.898 -0.472 0.811; C -2.157 0.314 -0.366; C -2.890 1.620 -0.414; C -1.622 -0.401 -1.479; C -1.048 -1.612 -1.008; C -1.224 -1.665 0.415; H -2.208 -0.214 1.825; H -2.576 2.231 -1.272; H -2.755 2.198 0.511; H -3.969 1.423 -0.525; H -1.648 -0.066 -2.517; H -0.560 -2.372 -1.621; H -0.919 -2.480 1.073; C 1.428 1.011 -0.955; O 2.193 1.573 -1.550"}}, {"species": "Co(MeCp)(CO)⁻", "spin": "doublet", "⟨S²⟩_in_ωB97M-V": 0.94, "spins_relaxed": ["doublet", "quartet"], "starts_relaxed": {"by the learned potential": 40, "by DFT": 6}, "in_ωB97X-D3(BJ)": {"parts": [{"part": "Co", "count": 1, "Hirshfeld_charge_e": -0.07, "Hirshfeld_spin": 1.31}, {"part": "MeCp", "count": 1, "distances_Å": {"Co–C": [2.222, 2.223, 2.323, 2.328, 2.388]}, "Hirshfeld_charge_e": -0.5, "Hirshfeld_spin": 0.03}, {"part": "CO", "count": 1, "distances_Å": {"Co–C": 1.687}, "Hirshfeld_charge_e": -0.43, "Hirshfeld_spin": -0.34}], "angles_degrees": {"C–Co–MeCp": [170]}, "zero_point_energy_eV": 3.207, "atoms_Å": "Co 0.000 0.000 0.000; C -2.285 -0.655 -0.224; C -1.601 -0.866 -1.452; C -1.967 -0.276 -2.788; C -0.542 -1.788 -1.202; C -0.573 -2.140 0.186; C -1.651 -1.432 0.786; H -3.131 0.021 -0.079; H -1.079 -0.180 -3.433; H -2.400 0.731 -2.671; H -2.706 -0.899 -3.325; H 0.145 -2.181 -1.953; H 0.094 -2.842 0.689; H -1.935 -1.465 1.839; C 0.930 1.363 0.350; O 1.558 2.335 0.597"}}], "notes_on_the_results": {"doubts": ["ωB97M-V lies 0.33 eV outside the other functionals' range for Co(MeCp)(CO) → Co(MeCp) + CO, so the main value is unsure. In smaller compounds of transition metals where it did so, CCSD(T) usually lay towards the others.", "The double hybrid lies 0.80 eV outside the other functionals' range for the vertical electron affinity. Either side may be wrong, as where one determinant describes a species badly.", "In the reference determinant of B2GP-PLYP-D3(BJ), Co(MeCp)(CO) is a mixture of spins (⟨S²⟩ is 2.17, against 2.00 for a pure triplet), which makes B2GP-PLYP-D3(BJ) less sure.", "The methods disagree on the spin of Co(MeCp)(CO)⁺: the doublet is lower in r²SCAN-D4 and B2GP-PLYP-D3(BJ), by up to 0.31 eV. The relaxed Co(MeCp)(CO)⁺ is taken as the quartet in every method.", "In ωB97M-V, Co(MeCp)(CO)⁻ is a mixture of spins (⟨S²⟩ is 0.94, against 0.75 for a pure doublet), and no energy is corrected for that.", "In ωB97M-V, Co(CO) is a mixture of spins (⟨S²⟩ is 0.99, against 0.75 for a pure doublet), and no energy is corrected for that.", "In ωB97M-V, Co(CO)⁻ is a mixture of spins (⟨S²⟩ is 2.25, against 2.00 for a pure triplet), and no energy is corrected for that.", "The methods disagree on the spin of MeCp⁺: the singlet is lower in ωB97M-V, by up to 0.04 eV. The relaxed MeCp⁺ is taken as the triplet in every method.", "In ωB97M-V, Co(MeCp)(CO)⁻ at the neutral's structure is a mixture of spins (⟨S²⟩ is 1.00, against 0.75 for a pure doublet), and no energy is corrected for that.", "In ωB97M-V and B2GP-PLYP-D3(BJ), Co(MeCp)(CO)⁻ at the neutral's structure slid away from the electronic state that it started in."]}, "run_times": ["ωB97X-D3(BJ) relaxations of a neutral species, with its vibrations, and its single points in four functionals and with spin–orbit coupling, and its ions at that structure, its Hartree–Fock orbitals and its dipole in small fields, in PySCF, 2 runs (14 to 16 atoms): 2,059 to 2,701 s each on 8 vCPUs (AMD EPYC, Intel Xeon).", "search over the ions' shapes, conformers and spins, with the learned potential OrbMol-v2, 4 runs (3 to 16 atoms): 14 to 149 s each on 4 vCPUs (AMD EPYC).", "ωB97X-D3(BJ) relaxations of a cation, with its vibrations, and its single points in four functionals and with spin–orbit coupling, in PySCF, 2 runs (14 to 16 atoms): 1,061 to 1,679 s each on 8 vCPUs (AMD EPYC, Intel Xeon).", "ωB97X-D3(BJ) relaxations of an anion, with its vibrations, and its single points in four functionals and with spin–orbit coupling, in PySCF, 2 runs (14 to 16 atoms): 1,687 to 3,206 s each on 8 vCPUs (AMD EPYC, Intel Xeon).", "search over shapes, conformers and spins, with the learned potential OrbMol-v2 (3 atoms): 10 s on 4 vCPUs (AMD EPYC).", "ωB97X-D3(BJ) relaxations of a neutral species, with its vibrations, and its single points in four functionals and with spin–orbit coupling, and its ions at that structure, its Hartree–Fock orbitals and its dipole in small fields, in PySCF, 3 runs (2 to 13 atoms): 21 to 669 s each on 4 vCPUs (AMD EPYC).", "ωB97X-D3(BJ) relaxations of a cation, with its vibrations, and its single points in four functionals and with spin–orbit coupling, in PySCF, 3 runs (2 to 13 atoms): 26 to 481 s each on 4 vCPUs (AMD EPYC).", "ωB97X-D3(BJ) relaxations of an anion, with its vibrations, and its single points in four functionals and with spin–orbit coupling, in PySCF, 2 runs (3 to 13 atoms): 379 to 534 s each on 4 vCPUs (AMD EPYC).", "ωB97X-D3(BJ) relaxations of an anion, in PySCF (2 atoms): 14 s on 4 vCPUs (AMD EPYC)."]}